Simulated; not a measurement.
{"formula": "Mg3ZrTi2N6", "space_group": "C2/m", "property": "electric field gradients and quadrupole couplings", "method": {"name": "r²SCAN", "program": "dft", "known_error": "In our tests on 74 crystals, 83 quadrupole couplings of various elements lay typically 10% from the measured ones, and within 25% four times in five, though small ones can be far off."}, "notes": ["The gradients are for atoms at rest. Vzz is the tensor's principal value of largest size. A coupling is the size of eQVzz/h, for the isotope's tabulated quadrupole moment Q (Stone, IAEA, INDC(NDS)-0833, 2021). A site's number counts its element's sites in the structure's order."], "structure": {"cell": {"a": 5.337, "b": 9.25, "c": 5.338, "beta": 109.42}, "sites": [["Mg", "2a", 0, 0, 0], ["Mg", "4g", 0, 0.3308, 0], ["Zr", "2d", 0, 0.5, 0.5], ["Ti", "4h", 0, 0.1667, 0.5], ["N", "4i", 0.2332, 0, 0.7341], ["N", "8j", 0.2505, 0.1723, 0.2684]], "relaxed_in": "r²SCAN", "starting_structure": "a calculated one from the Alexandria database"}, "values": {"sites": {"Mg1": {"Vzz_1e21_V_per_m2": -0.98, "asymmetry": 0.01, "isotope": "25Mg", "quadrupole_coupling_size_MHz": 4.71, "highest_NQR_line_MHz": 1.41}, "Mg2": {"Vzz_1e21_V_per_m2": 0.45, "asymmetry": 0.5, "isotope": "25Mg", "quadrupole_coupling_size_MHz": 2.16, "highest_NQR_line_MHz": 0.62}, "Zr": {"Vzz_1e21_V_per_m2": 2.56, "asymmetry": 0.17, "isotope": "91Zr", "quadrupole_coupling_size_MHz": 10.9, "highest_NQR_line_MHz": 3.25}, "Ti": {"Vzz_1e21_V_per_m2": -0.21, "asymmetry": 0.26, "isotope": "49Ti", "quadrupole_coupling_size_MHz": 1.25, "highest_NQR_line_MHz": 0.267}, "N1": {"Vzz_1e21_V_per_m2": -1.1, "asymmetry": 0.24, "Vzz_axis": "along its bonds to Mg and Zr", "isotope": "14N", "quadrupole_coupling_size_MHz": 0.545, "highest_NQR_line_MHz": 0.441}, "N2": {"Vzz_1e21_V_per_m2": -1.05, "asymmetry": 0.1, "Vzz_axis": "along its bonds to Mg and Zr", "isotope": "14N", "quadrupole_coupling_size_MHz": 0.516, "highest_NQR_line_MHz": 0.4}}}, "ground_state": {"method": "r²SCAN", "program": "dft", "energy_above_hull_meV_per_atom": 27, "magnetic_order": "none"}, "notes_on_the_results": {"notes": ["By Löwdin's projections, N1's p orbital along the axis of Vzz holds 1.54 electrons, and the two across it 1.51 each on average; N2's p orbital along the axis of Vzz holds 1.54 electrons, and the two across it 1.51 each on average. These counts move charge from anions to cations, so they compare only between sites with like neighbours, and to about 0.03 electron. In our tests an imbalance of under 0.2 electron followed the gradient poorly.", "The remaining notes are on the crystal's structure and ground state.", "At its size, the gap in r²SCAN is typically 20 to 40% too narrow, by our tests, and can be under half the real one."]}, "run_times": {"this_property": ["r²SCAN single point with electric field gradients (12 atoms, 288 k-points): 18 s on 4 vCPUs (AMD EPYC).", "r²SCAN single point (12 atoms, 288 k-points): 23 s on 4 vCPUs (AMD EPYC).", "Together these used 2.7 vCPU-minutes."]}}